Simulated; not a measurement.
{"formula": "C4H10Hg2O6P2", "space_group": "P2_1/c", "property": "lattice thermal conductivity", "of": {"temperature_K": 600}, "method": {"name": "the phonons' Boltzmann equation with three-phonon, four-phonon and isotope scattering, and wave-like tunnelling between branches, on forces from r²SCAN+rVV10", "program": "The DFT code, phono3py 4.13 and FourPhonon 1.3, with our own scripts for the force constants", "known_error": "In our tests near 300 K, some in PBEsol, crystals that were too anharmonic for this method or had imaginary modes came out at 0.3 to 4 times the measured value."}, "notes": ["An element's sites are numbered in the order in which the structure lists them.", "Wavevectors q are in the reciprocal axes of the conventional cell.", "The values leave out spin–orbit coupling.", "The remaining notes are on the crystal's structure and ground state.", "The gap in r²SCAN+rVV10 is typically 20 to 30% too narrow, by our tests."], "caution": "Some of these results are doubtful; see the notes after them.", "structure": {"cell": {"a": 9.354, "b": 7.751, "c": 6.833, "beta": 96.17}, "sites": [["Hg", "4e", 0.0552, 0.1429, 0.0522], ["H", "4e", 0.2108, 0.6501, 0.8139], ["H", "4e", 0.3566, 0.5902, 0.5199], ["H", "4e", 0.3764, 0.1304, 0.9755], ["H", "4e", 0.4664, 0.6532, 0.1996], ["H", "4e", 0.473, 0.0695, 0.6568], ["C", "4e", 0.4148, 0.5304, 0.2292], ["C", "4e", 0.4231, 0.0036, 0.9504], ["P", "4e", 0.2324, 0.5352, 0.115], ["O", "4e", 0.1565, 0.6936, 0.1822], ["O", "4e", 0.1653, 0.1349, 0.6691], ["O", "4e", 0.2404, 0.5394, 0.8857]], "relaxed_in": "r²SCAN+rVV10", "starting_structure": "a measured one from the Crystallography Open Database"}, "values": {"conductivity_W_per_m_K": null}, "ground_state": {"method": "r²SCAN+rVV10", "program": "dft", "energy_above_hull_meV_per_atom": 65, "magnetic_order": "none"}, "notes_on_the_results": {"notes": ["The conductivity isn't settled, since the calculation gives its phonons a mean width of 31.8% of their frequencies, counting none as over 100%, which is too wide for the method, whose limit is 8%. That width may be the method's error, since the crystal has stiff bonds, with phonons up to 3073 cm⁻¹, and where such bonds swing, as in a molecular ion, this method can overstate four-phonon scattering. Without four-phonon scattering, whose calculated rates are unsure once they are so high, the mean width would be 7.2%. The fitted force constants give no imaginary phonon.", "Much of the heat would pass by tunnelling between modes, which this method overestimates in a crystal of weakly bound layers, chains or molecules. The solution itself came to 2.30 W/(m K), as a mean over directions. That and the figures below may be far off, and count as no values. In our tests, crystals that were too anharmonic mostly came out at 0.4 to 0.9 times their measured conductivities, but CuI at 4 times. The force constants were fitted to the forces in 70 randomly displaced supercells, with Born charges found by perturbation theory with r²SCAN.", "By direction, the solution came to 1.54 W/(m K) along a, 3.80 along b and 1.59 along c, and its principal values are 1.34, 1.75 and 3.80. The lowest lies 39° from the normal to b and c. The lowest isn't settled, since much of it is tunnelling between modes, which this method overestimates across weakly bound layers or chains. The middle principal value, 1.75, may be too high, since 96% of it is tunnelling between modes, which this method overestimates across weakly bound chains or molecules.", "The heat capacity is 2.70 MJ/(m³ K). In displacements as large as classical thermal motion's, the cubic forces are 21% of the harmonic ones. The strongest bonds set that figure, which says little of a loosely held atom. Over all the modes, most of which carry little heat, the phonons' widths are on average 31.8% of their frequencies, and would be 7.2% without four-phonon scattering. Four-phonon collisions make 45% of the scattering of those that carry the heat.", "Half of the heat is carried by phonons below 33 cm⁻¹, and nine tenths below 469, in a spectrum that reaches 3073 and whose widest gap runs from 1491 to 2785. Half is carried by free paths of over 1.4 nm, in modes that hold 0.83% of the heat capacity. Half is carried by phonons that are faster than 1.3 km/s, and half by those that live longer than 1.2 ps. These medians follow whichever modes still carry the heat, so more scattering can raise them.", "By frequency, in steps of 100 cm⁻¹ from zero, the shares of the heat are 77, 7, 4, 1, 3 and 3%, with 5% above 600. By branch, counted from the lowest at each wavevector, the first 6 carry 24, 22, 13, 4, 2 and 2%, and the other 138 together 31%.", "These are the 8 modes with the largest shares of the heat on this mesh of 75 wavevectors, each with its number of equivalent wavevectors, its frequency, speed and lifetime, and their joint share: branch 2 at q = (0, 0, 1/5), ×2, 20 cm⁻¹, 2.2 km/s, 2.8 ps, 5.3%; branch 3 at q = (0, 0, 1/5), ×2, 34 cm⁻¹, 2.9 km/s, 1.5 ps, 5.0%; branch 2 at q = (1/3, 0, 0), ×2, 22 cm⁻¹, 1.6 km/s, 2.9 ps, 3.7%; branch 2 at q = (0, 1/5, 0), ×2, 19 cm⁻¹, 2.1 km/s, 2.5 ps, 3.5%; branch 2 at q = (0, 1/5, 1/5), ×4, 22 cm⁻¹, 1.6 km/s, 1.9 ps, 3.3%; branch 1 at q = (0, 1/5, 1/5), ×4, 20 cm⁻¹, 1.3 km/s, 2.5 ps, 3.0%; branch 1 at q = (0, 0, 1/5), ×2, 15 cm⁻¹, 1.4 km/s, 3.9 ps, 3.0%; branch 4 at q = (1/3, 0, 0), ×2, 39 cm⁻¹, 2.4 km/s, 0.93 ps, 2.8%. The modes nearest Γ also stand for the longer waves that the mesh misses, so their shares, and those of the lowest frequencies, depend on the mesh. The four-phonon rates are sampled at random, so the lifetime and share of a mode that is scattered mostly that way can be far off.", "It would be 5% higher without four-phonon scattering, the same with one isotope of each element, and the same by relaxation times, which treat every collision as resisting the flow. Tunnelling between modes gives 96% of it, or 2.2 W/(m K), which is left out of the shares of the heat above. In grains of 100 nm, whose walls scatter every phonon, it is 2.30 W/(m K), or 100% as much. That includes 2.2 W/(m K) of tunnelling, which was calculated again with the walls' scattering added to the modes' widths. Of the heat in those grains, tunnelling aside, half is carried below 34 cm⁻¹ and nine tenths below 472, and the lowest three branches carry 59%. Tunnelling isn't calculated again for the mean values without four-phonon scattering and with one isotope of each element, but is held at 2.2 W/(m K).", "By the fitted force constants, the lowest optical mode at Γ is 40 cm⁻¹, with 68% of its kinetic energy on Hg, 15% on O (13% on O2) and 11% on C; and the lowest mode of the waves that double the cell, at q = (1/2, 0, 0), is 17 cm⁻¹, moving the atoms mostly along b, with 68% of its kinetic energy on Hg and 21% on O. Under 40 cm⁻¹ the fit can be off by tens of cm⁻¹, and can hide a weak instability. A mode can be low because its atoms are heavy, so these shares needn't show which atom is held most loosely.", "At 600 K its phonons are strongly damped. Heat then also shifts their frequencies, which is left out, and can change the value by a third or more. The widths and the four-phonon share may be too high, and the conductivity too low, since the crystal has stiff bonds, with phonons up to 3073 cm⁻¹, and where such bonds swing, as in a molecular ion, this method can overstate four-phonon scattering. Hydrogen's zero-point motion is large, and its effect on the force constants is left out. In our test, r²SCAN gave LiH 1.5 times its measured conductivity, and NaH 3 times a pressed pellet's.", "In its harmonic spectrum, by frozen waves, a mode at Γ or on the zone's boundary is too soft, beside the calculation's noise, to be sure of its frequency or that it's real."]}, "run_times": {"this_property": ["Drawing of randomly displaced supercells: 10 s on 4 vCPUs (Intel Xeon).", "r²SCAN+rVV10 single point, 74 runs: from 7 s (144 atoms, 2 k-points) to 92 s (240 atoms, 4 k-points) on 16 vCPUs, summing to 35 min.", "r²SCAN DFPT permittivity and Born charges with their ground state (48 atoms, 24 k-points, further k-points of its own for the field's response): 34 s on 16 vCPUs (Intel Xeon).", "phono3py and FourPhonon, phonon Boltzmann transport with three-phonon scattering and randomly sampled four-phonon processes, after a fit of force constants to given forces (48 atoms, 75 three-phonon q-points): 21 min on 16 vCPUs (AMD EPYC).", "Together these used 15 vCPU-hours."]}}